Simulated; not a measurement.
{"formula": "Sr2Rh3Ir", "space_group": "R-3m", "property": "Bader charges", "method": {"name": "r²SCAN, with Bader's analysis of the density", "program": "our DFT code", "known_error": "In our tests on over 100 crystals, our DFT code's and VASP's mean charges of an element differed by 0.01 e in the median, and by about 0.3 e at most, in perchlorates, where our DFT code's match a calculation with all the electrons."}, "notes": ["A Bader charge is not an oxidation state: in a salt it's usually smaller, and in an alloy it also counts how the atoms share the space.", "Our own script averages the atoms' charges, and gives any maximum of the density on a bond between two like atoms of a non-metal or metalloid to those atoms.", "Electrons between the atoms, as in an electride, count as an atom's unless the density has a maximum there.", "The values leave out spin–orbit coupling.", "The remaining notes are on the crystal's structure and ground state.", "The magnetic orders were compared without spin–orbit coupling, which is strong on Ir, and can change which is lowest."], "caution": "The crystal's structure or ground state is in some doubt; see the notes after the results.", "values": {"mean_charges_e": {"Sr": 1.3, "Rh": -0.59, "Ir": -0.84}, "mean_basin_volumes_Å3": {"Sr": 16.3, "Rh": 19.8, "Ir": 22.0}}, "structure": {"cell": {"a": 5.49, "c": 13.092}, "sites": [["Sr", "6c", 0, 0, 0.3744], ["Rh", "9d", 0.5, 0, 0.5], ["Ir", "3a", 0, 0, 0]], "relaxed_in": "r²SCAN", "starting_structure": "a calculated one from the Alexandria database"}, "ground_state": {"method": "r²SCAN", "program": "our DFT code", "energy_above_hull_meV_per_atom": 7, "magnetic_order": "ferromagnetic", "kind_of_order_is_decided_in_this_method": false}, "notes_on_the_results": {"notes": ["The remaining notes are on the crystal's structure and ground state.", "The magnetic order is undecided, since the lowest states are too close to rank with confidence. DFT often gives a metal weak moments that the real one lacks, so this one's may not be real.", "Spin–orbit coupling takes the ground state's largest spin moment from 0.35 to 0.24 μB."]}, "run_times": {"this_property": ["Our DFT code, r²SCAN single point with Bader charges (6 atoms, 9×9×9 k-mesh, spin-polarised): 52 s on 4 vCPUs (AMD EPYC)."]}}